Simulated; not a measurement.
{"title": "Ge dissolved in TaSi₂", "series": ["Ge in silicides, between the sites", "Ge in silicides, on a metal's site", "Ge in silicides, on a non-metal's site", "Guests in TaSi₂, between the sites", "Guests in TaSi₂, on the Si site", "Guests in TaSi₂, on the Ta site"], "method": "Plane-wave PAW DFT in our DFT code, in a neutral periodic cell of the ideal crystal, of fixed size, at 0 K, with no zero-point energy or spin–orbit coupling. The learned potential PET-OMat-S 1.0 proposed starting structures, and gives none of the values. r²SCAN relaxed them with quicker settings: a 2×2×2 k-mesh, a smearing of 0.2 eV, coarser grids, larger cores for a host's late metals, and plane waves that fade out around 390 eV. r²SCAN's energies are single points at those structures, on a 5×5×5 mesh (interpolated from a coarser one) with that cutoff at 390 eV and a search for lower electronic and magnetic states, and are extrapolated from a smearing of 0.1 eV to none. PBEsol, RPBE and optB86b-vdW gave single points on the coarse mesh, with spin only where r²SCAN has moments and with those structures stretched to each one's own lattice, and take r²SCAN's correction for the mesh. Tantalum has 13 valence electrons.", "definitions": "A solution energy is that of putting one guest atom in the crystal, and is positive where that costs energy. The guest comes from diamond-cubic Ge. A removed host atom goes to a reservoir at either of two limits. Each is where the host meets that pure element (body-centred cubic Ta; diamond-cubic Si) or, if that comes first, where the other element's vacancies cost nothing. Each method has its own limits, which are named as in r²SCAN. These are outer bounds, which ignore antisites, the host's other compounds and any that the guest would form. A relaxation volume is by how much the defect would swell the crystal at a fixed shape (which the bulk modulus also assumes), from the cell's pressure. The strain energy is roughly what that swelling would take off the solution energy, and hasn't been taken off. A route's highest saddle includes the making of any vacancy, and so is its activation energy in equilibrium, along its easiest direction. Routes and sites that aren't listed aren't compared, and may be lower.", "known_errors": "These solution energies haven't been checked against measurements. Interstitials' barriers in compounds haven't been checked against measurements. In compounds, activation energies were on average 51% off the measured ones, and 9 of 10 were too high. That misses our mark for the values. In tests, a final mesh 1.6 times as dense moved 9 solution energies by 0.03 eV on average (0.9% of their size, and 0.06 eV at most). Cells of twice the size moved 15 solution energies by 0.05 eV on average (1.4% of their size, and 0.19 eV at most). VASP in our DFT code's place moved 9 solution energies by 0.01 eV on average (0.3% of their size, and 0.03 eV at most).", "host": {"name": "TaSi₂", "structure": "CrSi₂ type", "space_group": "P6_222 (180)", "r²SCAN lattice constants, Å": [4.777, 4.777, 6.556], "r²SCAN bulk modulus, GPa": 196, "supercell": "162 sites, at least 13.11 Å from their images", "formation energy, eV per atom": {"r²SCAN": -0.46, "PBEsol": -0.58, "RPBE": -0.44, "optB86b-vdW": -0.45}, "r²SCAN mean Bader charges, e": {"Ta": 0.94, "Si": -0.47}, "r²SCAN chemical potentials, in eV from the pure elements'": {"Ta-rich": {"Ta": 0.0, "Si": -0.69}, "Si-rich": {"Ta": -1.38, "Si": 0.0}}}, "sites": {"on the Ta site": {"solution energy, eV": {"against pure Ta": {"r²SCAN": 5.29, "PBEsol": 4.59, "RPBE": 4.59, "optB86b-vdW": 4.57}, "Ta-rich": {"r²SCAN": 5.29, "PBEsol": 4.59, "RPBE": 4.59, "optB86b-vdW": 4.57}, "Si-rich": {"r²SCAN": 3.91, "PBEsol": 2.85, "RPBE": 3.26, "optB86b-vdW": 3.21}}, "agreement": "r²SCAN, PBEsol, RPBE and optB86b-vdW put its value against pure Ta from 4.57 to 5.29 eV, a spread of 14% of r²SCAN's value.", "in r²SCAN": {"guest's nearest atoms' distances, Å": {"Si": [2.53, 2.55, 2.55, 2.62, 2.63, 2.73, 2.74, 2.99, 3.0], "Ta": [2.91, 2.92]}, "guest's Bader charge, e": -0.13, "guest's Bader volume, Å³": 15.1, "guest's moment, μB": 0.0, "relaxation volume, Å³": 4.8, "those distances in the perfect crystal, Å": {"Si": [2.6, 2.6, 2.6, 2.6, 2.72, 2.72, 2.72, 2.72, 2.83, 2.83], "Ta": [3.24, 3.24, 3.24, 3.24]}, "guest's distance from the site, Å": 0.52, "largest move of a host atom, Å": 0.23, "strain energy of the fixed cell, eV": 0.01, "atoms around the guest (x y z from it, Å)": "Si 0.00 2.53 0.00; Si -1.23 0.09 -2.23; Si 1.23 0.09 2.24; Si 2.48 0.86 -0.03; Si -2.48 0.86 0.04; Si 1.13 -1.21 -2.17; Si -1.13 -1.21 2.18; Ta 1.16 1.55 -2.17; Ta -1.16 1.55 2.18; Si 2.35 -1.85 0.04; Si -2.36 -1.85 -0.03; Si 0.00 -3.36 0.00"}}, "on the Si site": {"solution energy, eV": {"against pure Si": {"r²SCAN": 0.51, "PBEsol": 0.5, "RPBE": 0.53, "optB86b-vdW": 0.43}, "Ta-rich": {"r²SCAN": -0.17, "PBEsol": -0.37, "RPBE": -0.14, "optB86b-vdW": -0.25}, "Si-rich": {"r²SCAN": 0.51, "PBEsol": 0.5, "RPBE": 0.53, "optB86b-vdW": 0.43}}, "agreement": "r²SCAN, PBEsol, RPBE and optB86b-vdW put its value against pure Si from 0.43 to 0.53 eV, a spread of 20% of r²SCAN's value.", "in r²SCAN": {"guest's nearest atoms' distances, Å": {"Si": [2.59, 2.59, 2.67, 2.84, 2.84, 3.16, 3.16, 3.32, 3.32], "Ta": [2.62, 2.62, 2.75, 2.75, 2.83]}, "guest's Bader charge, e": -0.52, "guest's Bader volume, Å³": 15.5, "guest's moment, μB": 0.0, "relaxation volume, Å³": 2.4, "those distances in the perfect crystal, Å": {"Si": [2.55, 2.55, 2.62, 2.83, 2.83, 3.15, 3.15], "Ta": [2.6, 2.6, 2.72, 2.72, 2.83]}, "guest's distance from the site, Å": 0.02, "largest move of a host atom, Å": 0.04, "strain energy of the fixed cell, eV": 0.0, "atoms around the guest (x y z from it, Å)": "Si -1.17 0.65 2.21; Si -0.02 -1.35 -2.21; Ta 0.04 1.42 -2.20; Ta 1.25 -0.67 2.21; Si -2.31 -1.34 0.00; Ta -2.36 1.41 0.00; Ta 0.04 -2.75 0.00; Ta 2.45 1.41 0.00; Si 0.11 2.84 -0.01; Si 2.51 -1.33 0.01; Si -2.29 -0.01 -2.18; Si -1.15 -1.98 2.19; Si 1.24 2.16 2.19; Si 2.49 -0.01 -2.18"}}, "added, as an interstitial": {"solution energy, eV": {"r²SCAN": 4.73, "PBEsol": 4.57, "RPBE": 4.6, "optB86b-vdW": 4.5}, "agreement": "r²SCAN, PBEsol, RPBE and optB86b-vdW put it from 4.50 to 4.73 eV, a spread of 5% of r²SCAN's value.", "in r²SCAN": {"form": "The guest is on a site of Si, 0.07 Å from its centre. An atom of Si (3.6 Å from the guest) lies off the sites, 2.21 Å from an atom of Si.", "guest's nearest atoms' distances, Å": {"Si": [2.47, 2.55, 2.69, 2.81, 2.92, 3.17], "Ta": [2.6, 2.63, 2.71, 2.82, 2.83]}, "guest's moment, μB": 0.0, "relaxation volume, Å³": 20.2, "atoms around the guest (x y z from it, Å)": "Si 0.95 -1.10 1.99; Si 0.04 1.31 -2.19; Ta -0.02 -1.47 -2.15; Ta -1.24 0.60 2.24; Si 2.39 1.24 -0.03; Ta -0.05 2.71 0.00; Si -2.50 1.28 0.06; Ta 2.42 -1.45 0.00; Ta -2.43 -1.46 0.04; Si -0.11 -2.92 0.02; Si 2.31 -0.05 -2.17; Si -2.48 -0.04 -2.14; Si 1.49 2.34 1.93; Si -1.28 -2.25 2.25", "strain energy of the fixed cell, eV": 0.11}}}, "compared": {"Ta-rich": {"lowest of these sites": {"r²SCAN": "Si site", "PBEsol": "Si site", "RPBE": "Si site", "optB86b-vdW": "Si site"}, "each route's highest saddle over the guest on its lowest site, eV": {"as an interstitial": {"r²SCAN": 5.81, "PBEsol": 5.74, "RPBE": 5.54, "optB86b-vdW": 5.57}, "by Si vacancies": {"r²SCAN": 1.98, "PBEsol": 2.13, "RPBE": 1.81, "optB86b-vdW": 1.96}}, "lowest of these routes": {"r²SCAN": "by Si vacancies", "PBEsol": "by Si vacancies", "RPBE": "by Si vacancies", "optB86b-vdW": "by Si vacancies"}}, "Si-rich": {"lowest of these sites": {"r²SCAN": "Si site", "PBEsol": "Si site", "RPBE": "Si site", "optB86b-vdW": "Si site"}, "each route's highest saddle over the guest on its lowest site, eV": {"as an interstitial": {"r²SCAN": 5.12, "PBEsol": 4.87, "RPBE": 4.88, "optB86b-vdW": 4.89}, "by Si vacancies": {"r²SCAN": 2.66, "PBEsol": 3.01, "RPBE": 2.48, "optB86b-vdW": 2.64}}, "lowest of these routes": {"r²SCAN": "by Si vacancies", "PBEsol": "by Si vacancies", "RPBE": "by Si vacancies", "optB86b-vdW": "by Si vacancies"}}}, "run_times": ["r²SCAN relaxation of the perfect supercell, in our DFT code (162 atoms): 145 s on 16 vCPUs (AMD EPYC).", "r²SCAN single points at the full cutoff, on the fine mesh with a search for lower electronic states, and on the coarse mesh, in our DFT code, 9 runs (162 to 163 atoms): 361 to 721 s each on 32 vCPUs (AMD EPYC, Intel Xeon).", "single points in PBEsol, RPBE, optB86b-vdW, in our DFT code, 4 runs (162 to 163 atoms): 145 to 3,156 s each on 8 vCPUs (AMD EPYC, Intel Xeon).", "relaxations of a reference crystal or molecule in each functional, in our DFT code, 8 runs (1 to 9 atoms): 5 to 43 s each on 8 vCPUs (AMD EPYC).", "a search for single sites' forms with the learned potential PET-OMat-S 1.0, which only proposes structures, 2 runs (162 atoms): 87 to 92 s each on 4 vCPUs (AMD EPYC).", "r²SCAN relaxations of one site, in our DFT code, 2 runs (162 atoms): 74 to 146 s each on 8 vCPUs (AMD EPYC).", "a search for forms and paths with the learned potential PET-OMat-S 1.0, which only proposes structures (163 atoms): 1,111 s on 8 vCPUs (AMD EPYC).", "a stretch of the search for the lowest path, which is many r²SCAN relaxations and elastic bands, in our DFT code, 4 runs (163 atoms): 2,175 to 3,276 s each on 16 vCPUs (AMD EPYC, Intel Xeon)."]}